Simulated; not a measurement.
{"formula": "KMnF4", "space_group": "P2_1/c", "property": "dielectric response", "method": {"name": "r²SCAN+U (U = 1.7 eV on Mn) finite displacements for the vibrations and the Born charges, by forces and Berry phases, and HSE06 perturbation theory for the electronic permittivity, at 0 K, in its magnetic order", "program": "dft", "known_error": "In our tests of this method on magnetic insulators in which HSE06 gave a value, most of them with a U, the electronic permittivity was typically 5% from the measured one (12 crystals, whose mean errors reached 10%), and the static one typically 7% (15, many measured at room temperature, whose mean errors reached 21%)."}, "notes": ["Perturbation theory here doesn't take r²SCAN with spin, so the electronic permittivity is HSE06's, on the same structure.", "The indices and the reflectance, at normal incidence, hold well below the gap and above the vibrations, and the polarisability is by Clausius and Mossotti's relation. A single permittivity is a mean over directions, and the single index and the reflectance follow from the mean electronic permittivity. The principal indices are listed lowest first, and the birefringence is their spread.", "Tensors have x along a and y in the plane of a and b, and a Born tensor is that of the atom at its site's listed position, with a row for each direction of the field. An element's sites are numbered in the structure's order.", "The listed frequencies are harmonic, at Γ and transverse, with each degenerate set given once. Stability away from Γ wasn't calculated.", "The remaining notes are on the crystal's structure and ground state.", "In our tests on five chlorides and bromides, the gap in r²SCAN with a U was up to 1.5 eV too narrow. We have tested no fluoride, whose gap may be several eV too narrow.", "r²SCAN+U can choose the wrong magnetic order, or give one to a crystal that really has none."], "caution": "Some of these results are doubtful; see the notes after them.", "values": {"static_permittivity": 6.27, "electronic_permittivity": 2.25, "ionic_permittivity": 4.02, "refractive_index": 1.5, "principal_refractive_indices": [1.493, 1.498, 1.512], "birefringence": 0.018, "reflectance_below_the_gap": 0.04, "electronic_polarisability_Å3_per_formula_unit": 6.0, "static_permittivity_tensor": [[5.64, 0, -0.03], [0, 6.72, 0], [-0.03, 0, 6.46]], "electronic_permittivity_tensor": [[2.27, 0, 0.02], [0, 2.23, 0], [0.02, 0, 2.26]], "born_charges_e": [{"site": "K", "mean": 1.24, "tensor": [[1.38, 0.17, 0], [0.04, 1.16, 0.04], [0.03, -0.03, 1.19]]}, {"site": "Mn1", "mean": 3.02, "tensor": [[2.97, -0.01, 0.2], [0.26, 3.16, -0.03], [0.11, -0.04, 2.92]]}, {"site": "Mn2", "mean": 3.02, "tensor": [[2.94, -0.21, -0.1], [-0.11, 2.89, 0], [0.19, -0.04, 3.25]]}, {"site": "F1", "mean": -1.11, "tensor": [[-0.65, -0.01, -0.11], [0, -0.67, -0.04], [-0.25, -0.08, -2.01]]}, {"site": "F2", "mean": -1.11, "tensor": [[-0.71, -0.16, -0.01], [-0.29, -1.92, 0], [0.01, -0.01, -0.7]]}, {"site": "F3", "mean": -1.02, "tensor": [[-1.49, -0.2, 0.29], [-0.25, -0.84, 0.04], [0.3, 0.06, -0.74]]}, {"site": "F4", "mean": -1.02, "tensor": [[-1.48, -0.28, -0.22], [-0.32, -0.76, -0.05], [-0.24, -0.06, -0.83]]}], "infrared_active_frequencies_cm-1": [69, 79, 88, 107, 108, 117, 119, 121, 127, 130, 144, 160, 163, 176, 179, 191, 194, 203, 207, 237, 237, 244, 247, 263, 268, 280, 282, 318, 325, 330, 335, 509, 517, 530, 536, 606, 618, 626, 637], "permittivity_that_each_adds": [0.31, 0.0, 0.01, 0.46, 0.0, 0.46, 0.2, 0.0, 0.07, 0.13, 0.14, 0.01, 0.25, 0.0, 0.0, 0.0, 0.09, 0.01, 0.07, 0.02, 0.25, 0.34, 0.52, 0.02, 0.01, 0.0, 0.0, 0.01, 0.04, 0.02, 0.0, 0.16, 0.03, 0.17, 0.0, 0.02, 0.0, 0.02, 0.17], "other_optical_frequencies_cm-1": [29, 82, 93, 112, 121, 130, 133, 139, 145, 150, 155, 165, 168, 174, 174, 190, 197, 227, 293, 296, 299, 302, 346, 422, 444, 455, 549, 551, 553, 556], "highest_polar_longitudinal_frequency_cm-1": 712}, "structure": {"cell": {"a": 5.753, "b": 7.673, "c": 7.731, "beta": 90.62}, "sites": [["K", "4e", 0.4867, 0.1932, 0.2466], ["Mn", "2a", 0, 0, 0], ["Mn", "2c", 0, 0, 0.5], ["F", "4e", 0.0978, 0.5205, 0.2332], ["F", "4e", 0.1214, 0.2305, 0.0018], ["F", "4e", 0.2907, 0.5624, 0.9338], ["F", "4e", 0.2896, 0.5785, 0.5555]], "relaxed_in": "r²SCAN+U (U = 1.7 eV on Mn)", "starting_structure": "a measured one from the Crystallography Open Database"}, "ground_state": {"method": "r²SCAN+U", "program": "dft", "energy_above_hull_meV_per_atom": 0, "magnetic_order": "ferromagnetic", "kind_of_order_is_decided_in_this_method": false}, "notes_on_the_results": {"notes": ["Of the 4.02 that the ions add to the mean permittivity, 0.52 comes from the vibration at 247 cm⁻¹ (kinetic energy 55% F and 45% Mn), 0.46 from that at 107 cm⁻¹ (56% K, 28% F and 17% Mn) and 0.46 from that at 117 cm⁻¹ (66% K and 24% F). The lowest vibration that adds 0.1 or more is at 69 cm⁻¹ (48% K, 33% F and 19% Mn), and adds 0.31. The polar vibrations' mean frequency, weighted by what each adds and taken over inverse squares, is 139 cm⁻¹.", "The lowest optical vibration's kinetic energy is 95% F, and the highest one's 56% F and 44% Mn.", "The lowest vibration at Γ, at 29 cm⁻¹, is too near zero to tell whether the crystal would distort.", "The structure's symmetry forbids piezoelectricity.", "For comparison, the crystal was relaxed again and calculated wholly in PBEsol, with a U of 3.9 eV on Mn. Its volume there is 1.2% larger. Its gap on the k-mesh is then 2.22 eV. That gives a mean electronic permittivity of 2.53 and a static one of 7.16, with the lowest vibration at 35 cm⁻¹. That relaxation, and any run in PBEsol with phonons or Berry phases, count in this record's times, but not in its values.", "The remaining notes are on the crystal's structure and ground state.", "The magnetic order is undecided, since the lowest states are too close to rank with confidence."]}, "run_times": {"this_property": ["r²SCAN+U finite-difference Γ-point phonons with their ground state (24 atoms, 48 k-points, spin-polarised): 7.2 min on 16 vCPUs (AMD EPYC).", "r²SCAN+U single point with Berry-phase polarisation, 37 runs (24 atoms, 80 k-points, spin-polarised): 17 s to 1.9 min each on 16 vCPUs, summing to 22 min.", "HSE06 single point (24 atoms, 16 k-points, spin-polarised): 3.2 min on 16 vCPUs (AMD EPYC).", "HSE06 DFPT permittivity and Born charges with their ground state (24 atoms, 16 k-points, further k-points of its own for the field's response, spin-polarised): 4.1 min on 32 vCPUs (AMD EPYC).", "PBEsol+U single point, 4 runs (24 atoms, spin-polarised): from 11 s (16 k-points, light settings) to 26 s (36 k-points) on 4 vCPUs (AMD EPYC), summing to 74 s.", "PBEsol+U single point (24 atoms, 120 k-points, spin-polarised): 16 s on 16 vCPUs (AMD EPYC).", "PBEsol+U search for the lowest filling of the orbitals, 2 runs (24 atoms, 12 k-points, spin-polarised, light settings): 15 to 23 s each on 4 vCPUs (AMD EPYC).", "PBEsol+U relaxation (24 atoms, 36 k-points, spin-polarised, 6 steps): 18 s on 16 vCPUs (AMD EPYC).", "PBEsol+U single point with band energies, 2 runs (24 atoms, 120 k-points, spin-polarised): 21 s (bands at 35 k-points) and 27 s (bands at 74 k-points) on 16 vCPUs (AMD EPYC).", "PBEsol+U DFPT Γ-point phonons, permittivity and Born charges with their ground state (24 atoms, 48 k-points, further k-points of its own for the field's response, spin-polarised): 2.5 min on 16 vCPUs (AMD EPYC).", "Together these used 12 vCPU-hours."]}}